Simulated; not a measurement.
{"formula": "RbAgPbCl6", "space_group": "P312", "property": "effective masses", "method": {"name": "r²SCAN+rVV10 without spin–orbit coupling or phonons, as the bare bands' conductivity masses, averaged over each edge's carriers at 300 K", "program": "Our DFT code and BoltzTraP2 26.3.1"}, "notes": ["A carrier's mass is the harmonic mean over directions.", "The distance to the next band is the least at one k-point, among the states within 0.1 eV of the edge.", "A density-of-states mass gives the effective density of states at 300 K, and can lie under the conductivity mass where a band isn't parabolic.", "Coordinates of k are in the reciprocal axes of the conventional cell.", "The remaining notes are on the crystal's structure and ground state.", "r²SCAN+rVV10 puts Cu's and Ag's filled d levels too high, so such a compound's gap is typically 1 to 2 eV too narrow, and can close."], "caution": "Some of these results are doubtful; see the notes after them.", "values": {"electron_mass_mₑ": 1.9, "electron_masses_by_direction_mₑ": {"in the ab plane": 2.2, "along c": 1.4}, "electron_density_of_states_mass_mₑ": 1.6, "effective_density_of_conduction_states_at_300_K_per_cm3": 4.9e+19, "conduction_bottom_at": "Γ", "distance_to_the_next_conduction_band_eV": 4.01, "hole_mass_mₑ": 16, "hole_masses_by_direction_mₑ": {"in the ab plane": 13, "along c": 28}, "hole_density_of_states_mass_mₑ": 17, "effective_density_of_valence_states_at_300_K_per_cm3": 1.8e+21, "valence_top_at": "near k = (0.34, 0.32, 0.17)", "distance_to_the_next_valence_band_eV": 0.0}, "structure": {"cell": {"a": 6.875, "c": 6.947}, "sites": [["Rb", "1a", 0, 0, 0], ["Ag", "1d", "1/3", "2/3", 0.5], ["Pb", "1f", "2/3", "1/3", 0.5], ["Cl", "6l", 0.3791, 0.0188, 0.7138]], "relaxed_in": "r²SCAN+rVV10", "starting_structure": "a calculated one from the Alexandria database"}, "ground_state": {"method": "r²SCAN+rVV10", "program": "our DFT code", "energy_above_hull_meV_per_atom": 95, "magnetic_order": "none"}, "repeats": [{"of": "a calculation of effective masses", "report": ["Carrier masses, on the structure that our DFT code relaxed, by BoltzTraP2 on VASP's bands in r²SCAN+rVV10 without spin–orbit coupling, whose gap is 0.71 eV. They are averaged over the carriers in all of a band edge's valleys at 300 K, with one relaxation time. Below, k is in the reciprocal axes of the conventional cell.", "Electrons, whose edge lies at Γ: 2.26 mₑ in the ab plane and 1.39 along c, with a harmonic mean of 1.87. Their density-of-states mass, with all bands and valleys, is 1.58 mₑ. At the edge's own wavevector, the next band lies 4.01 eV higher. Among the states within 0.1 eV of the edge, that vertical distance is no smaller.", "Holes, whose edge lies at a point near k = (0.34, 0.32, 0.17): 13.1 mₑ in the ab plane and 28.1 along c, with a harmonic mean of 15.9. Their density-of-states mass, with all bands and valleys, is 16.9 mₑ. At the edge's own wavevector, the next band lies 0.15 eV lower. Among the states within 0.1 eV of the edge, that vertical distance falls to zero.", "Each run chooses its own uniform k-mesh, which here has 216 points, so part of any difference from another run may be the mesh's."], "run_times": {"this_calculation": ["BoltzTraP2, band interpolation and Boltzmann transport (9 atoms, 3 bands, 127 irreducible k-points): 4 s on 4 vCPUs (Intel Xeon)."]}}], "notes_on_the_results": {"notes": ["The gap of these bands, 0.71 eV, is well under HSE06's with spin–orbit coupling, 1.68, so their edges may be other states than the real ones, or have other shapes."], "on_the_method": {"known_error": "We have no test on bands as narrow as its holes', whose masses depend strongly on the functional, and whose real carriers often hop as small polarons."}}, "run_times": {"this_property": ["Our DFT code, r²SCAN+rVV10 single point with band energies, 3 runs (9 atoms, 96 k-points): from 25 s (bands at 1 k-point) to 30 s (bands at 12 k-points) on 4 vCPUs (Intel Xeon), summing to 84 s.", "Our DFT code, r²SCAN+rVV10 single point with band energies, 3 runs (9 atoms, 96 k-points): from 14 s (bands at 121 k-points) to 18 s (bands at 320 k-points) on 16 vCPUs, summing to 46 s.", "BoltzTraP2, band interpolation and Boltzmann transport (9 atoms, 3 bands, 127 irreducible k-points): 3 s on 4 vCPUs (Intel Xeon).", "Together these used 18 vCPU-minutes."]}}